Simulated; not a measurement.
{"property": "hyperfine couplings of a paramagnetic defect, as ESR and ENDOR would see them", "host": "monoclinic ZrO₂", "formula": "ZrO2", "defect": "F on a site of O next to Si on a site of Zr", "symbol": "F_O–Si_Zr", "charge": 0, "spin_S": "1/2", "lies_on": "site 1 of O's 2 kinds (4 Zr at a mean 2.21 Å in the crystal)", "method": "Every coupling is calculated by DFT, and not measured, in the plane-wave PAW program VASP 6.6.1 (a patched build), with the tensors as in Szász, Hornos, Marsman and Gali (Phys. Rev. B 88, 075202). Each is under its method's name: the screened hybrid HSE06; DD-PBE0, an unscreened hybrid with a share of 1/ε∞ = 0.206 of exact exchange (with ε∞ from r²SCAN in our DFT code); the meta-GGA r²SCAN; or the GGA PBEsol. With less exact exchange a trapped carrier tends to spread further. The cell has 144 sites, on r²SCAN's lattice from our DFT code, with the Γ point alone, a cutoff of 400 eV and the PAW files F, O, Si_GW and Zr_sv_GW. The starting structure and the spin came from an earlier search over sites, shapes and spins, in r²SCAN and HSE06 in our DFT code. HSE06 relaxed it at that spin, aiming at forces under 0.05 eV/Å. Each method was then made self-consistent at that one structure and spin, from HSE06's orbitals. The contact term includes VASP's perturbative term for the core's polarisation at F and O, which VASP finds with a GGA's potential in every method. It leaves out the frozen core's polarisation at Si and Zr. The calculation is scalar-relativistic, with no spin–orbit coupling, and so has no g shift and no orbital term. It has no vibrations either. Nuclear spins, moments and abundances are from EasySpin's table, after Stone (IAEA INDC(NDS)-0658 and 0650).", "lab_check": "For nuclei other than transition-metal guests' own, the method passed its check against 73 measured couplings of 45 centres: HSE06's median error in a coupling's size was 7%, with 65 within 30%. DD-PBE0's was 7%, r²SCAN's 10% and PBEsol's 19%. HSE06's median error in 16 measured quadrupole couplings' sizes was 8%, and 58 of 71 centres had the point group of their source's model. Signs weren't checked, and many of the measured values were read from abstracts or from others' tables. Another 8 measured centres have no finished calculation.", "known_error": "In tests in HSE06 on a few centres, the largest coupling of the atom with the most spin changed by up to 7% in a cell twice as large (5 centres, in SiC, AlN, Si₃N₄ and HfO₂), by up to 3% with a higher cutoff and finer grids (9 centres), and by under 1% when relaxed further (10). In the first two of those tests, weaker couplings changed by up to 11% and 6%. All of those were at the Γ point. For five more centres in smaller cells of InGaZnO₄, In₂O₃ and ZnO, three of them at a mean-value point, the higher cutoff and finer grids changed none by over 4%. In narrower gaps the spin reaches further, and the errors are larger: for Se⁺ in Si, in PBEsol, 512 sites on a mesh changed the nearest Si's coupling by about 20%, and a weaker one by over a factor of two. Each PAW file was tested on a few small radicals or free ions, against all-electron X2C in PySCF in the same functional, with the coupling's operator by our own code. Each isotope below has VASP's error in a for the worst test with s-like spin, and for the worst with pure p or d spin, whose a comes from polarisation alone, where there was such a test. Those errors are percentages of the all-electron HSE06 value, and a positive one lies on the side away from zero. With p or d spin, much of r²SCAN's and PBEsol's difference from HSE06 in a is this error in the core's treatment, so b and the atoms' spins compare the functionals more fairly. The field gradients weren't tested in that way. Quadrupole couplings of B, Zn, Ga, Ge and In may be somewhat off. Searching 61 defects again, with three times the random moves, found a lower state at 7 of their 183 stable charges (4%).", "definitions": "Couplings are for H = S·A·I, with the state's whole spin S, and include the sign of the isotope's magnetic moment. The isotropic part a is the contact term. The axial part b is half of the dipolar principal value of largest size, so an axial tensor has a + 2b along its axis and a − b across it. At g = 2, 28.0 MHz splits a line by 1 mT. Vzz is the electric field gradient's principal value of largest size, and η is |Vxx − Vyy|/|Vzz|. In the methods other than HSE06, b and Vzz are from the principal values whose axes lie nearest to HSE06's. An atom's spin is the net spin, in electrons, of all the space that is nearer to it than to any other atom, so a vacancy's is shared among its neighbours. The parts by angular momentum are those within its PAW sphere, which misses much of a diffuse orbital and can take in some of a neighbour's. Places are in Å from the defect's middle. They and the axes are in the Cartesian frame of the primitive cell below. A small v is a vacancy.", "notes": ["In the search this charge was never the lowest, at any Fermi level in the gap, so it would be seen only out of equilibrium, as after light or irradiation.", "A small a of Zr is rough, and wasn't used in finding the point group. The couplings were calculated with VASP's fine grid doubled. "], "structure_in_HSE06": {"in_words": "One Si lies 0.69 Å from a 7-fold site of Zr, with 3 O at 1.66 to 1.68 Å. One F lies on a 4-fold site of O, with 3 Zr at 2.21 to 2.33 Å, 5 O at 2.48 to 2.80 Å and 1 Si at 2.76 Å. Those two atoms are 2.76 Å apart.", "atoms_as_element_x_y_z_spin": ["Si -0.64 0.89 -0.84 0.61", "F 0.64 -0.89 0.84 0.05", "O -1.23 2.14 0.07 0.05", "O -1.81 -0.29 -0.89 0.06", "O -0.86 1.40 -2.42 0.05", "Zr 2.25 -1.93 -0.26 0.00", "Zr -0.49 -2.41 2.05 0.00", "Zr 1.82 0.31 2.45 0.00", "O 2.95 -1.22 1.65 0.00", "O 0.23 -0.88 3.38 0.00", "O 1.08 -3.48 1.04 0.00", "O 1.65 1.92 -1.75 0.04", "O 1.20 -1.01 -1.90 0.03", "O 1.21 1.83 1.18 0.03", "O -1.22 -3.01 0.11 0.00", "Zr -2.59 0.22 -2.89 0.00", "O -2.17 -1.26 1.71 0.00"]}, "spin_on_all_atoms_by_element": {"HSE06": {"F": 0.05, "O": 0.3, "Si": 0.61, "Zr": 0.04}, "DD-PBE0": {"F": 0.05, "O": 0.3, "Si": 0.61, "Zr": 0.04}, "r²SCAN": {"F": 0.05, "O": 0.29, "Si": 0.61, "Zr": 0.05}, "PBEsol": {"F": 0.05, "O": 0.31, "Si": 0.56, "Zr": 0.07}}, "isotopes": {"²⁹Si": {"I": "1/2", "γ/2π_MHz/T": -8.465, "natural_abundance_percent": 4.6832, "tests_on_radicals": {"with s-like spin": {"all_electron_a_in_HSE06_MHz": -416, "VASP's_error_percent": {"HSE06": 1, "r²SCAN": -5, "PBEsol": 2}}, "with pure p spin": {"all_electron_a_in_HSE06_MHz": -145, "VASP's_error_percent": {"HSE06": 3, "r²SCAN": -15, "PBEsol": 8}}, "VASP's_error_in_b_in_HSE06_percent": -1}}, "¹⁹F": {"I": "1/2", "γ/2π_MHz/T": 40.078, "natural_abundance_percent": 100.0, "tests_on_radicals": {"with s-like spin": {"all_electron_a_in_HSE06_MHz": 999, "VASP's_error_percent": {"HSE06": -1, "r²SCAN": 7, "PBEsol": 0}}, "with pure p spin": {"all_electron_a_in_HSE06_MHz": 153, "VASP's_error_percent": {"HSE06": 32, "r²SCAN": 205, "PBEsol": 59}}, "VASP's_error_in_b_in_HSE06_percent": 1}}, "¹⁷O": {"I": "5/2", "γ/2π_MHz/T": -5.774, "Q_barn": -0.0256, "natural_abundance_percent": 0.038, "tests_on_radicals": {"with s-like spin": {"all_electron_a_in_HSE06_MHz": -275, "VASP's_error_percent": {"HSE06": 3, "r²SCAN": 15, "PBEsol": 6}}, "with pure p spin": {"all_electron_a_in_HSE06_MHz": -58.8, "VASP's_error_percent": {"HSE06": 5, "r²SCAN": 69, "PBEsol": 19}}, "VASP's_error_in_b_in_HSE06_percent": 2}}, "⁹¹Zr": {"I": "5/2", "γ/2π_MHz/T": -3.975, "Q_barn": -0.176, "natural_abundance_percent": 11.22, "tests_on_radicals": {"with pure d spin": {"all_electron_a_in_HSE06_MHz": 241, "VASP's_error_percent": {"HSE06": 16, "r²SCAN": 58}}, "with s-like spin": {"all_electron_a_in_HSE06_MHz": -255, "VASP's_error_percent": {"HSE06": -12, "r²SCAN": -9, "PBEsol": -10}}, "VASP's_error_in_b_in_HSE06_percent": 0}}}, "about_the_shells": "No symmetry was imposed on the runs. The approximate point group has those of the crystal's operations that keep the nearby atoms within 0.07 Å (0.2 Å in a flexible network, if its bonds match), and the main spins and their couplings within 15%, in HSE06 or on a mesh if one was run. Spins and tensors are averaged over it, since the supercell and its k-point often have less symmetry than the defect. Where they split like nuclei by more than that, the group found is too low. A shell is the nuclei of one element that lie about as far from the defect's middle and whose principal values match within about 5% of the largest, by symmetry or by chance. Its values are their mean, and its place, neighbours and axis are those of one of them. Only the defect's own atoms, those with the most spin and the most strongly coupled are given, and none that lies nearly as close to the defect's image in the next cell. The values are for one frozen structure, whose spin can be gathered on fewer atoms than ESR finds. A real centre that hops or tunnels between like distortions shows their average, and one on another of the host's sites may differ.", "approximate_point_group": "C1", "shells": [{"nucleus": "²⁹Si", "count": 1, "role": "the defect's own and the one with the most spin in HSE06", "place_Å": "-0.64 0.89 -0.84", "neighbours": "3 O at 1.66 to 1.68 Å", "spin_on_each_atom": {"HSE06": 0.611, "DD-PBE0": 0.606, "r²SCAN": 0.608, "PBEsol": 0.563}, "spin_in_its_sphere_in_HSE06": {"s": 0.17, "p": 0.177, "d": 0.009}, "isotropic_a_MHz": {"HSE06": -1583, "DD-PBE0": -1570, "r²SCAN": -1575, "PBEsol": -1465}, "axial_b_MHz": {"HSE06": -61.4, "DD-PBE0": -60.7, "r²SCAN": -60.4, "PBEsol": -54.7}, "principal_values_in_HSE06_MHz": [-1705, -1522, -1521], "axis_of_b_in_HSE06": "0.90 -0.31 0.29"}, {"nucleus": "¹⁹F", "count": 1, "role": "the defect's own", "place_Å": "0.64 -0.89 0.84", "from_the_nearest_atom_with_the_most_spin_Å": 2.76, "neighbours": "3 Zr at 2.21 to 2.33 Å and 1 O at 2.48 Å", "spin_on_each_atom": {"HSE06": 0.05, "DD-PBE0": 0.05, "r²SCAN": 0.049, "PBEsol": 0.049}, "spin_in_its_sphere_in_HSE06": {"s": 0.003, "p": 0.012}, "isotropic_a_MHz": {"HSE06": 282, "DD-PBE0": 282, "r²SCAN": 300, "PBEsol": 283}, "core's_part_of_a_in_HSE06_MHz": -15.8, "axial_b_MHz": {"HSE06": 31.7, "DD-PBE0": 31.7, "r²SCAN": 33.9, "PBEsol": 29.9}, "principal_values_in_HSE06_MHz": [345, 251, 250], "axis_of_b_in_HSE06": "-0.35 0.68 -0.64"}, {"nucleus": "¹⁷O", "count": 1, "place_Å": "-1.23 2.14 0.07", "from_the_nearest_atom_with_the_most_spin_Å": 1.66, "neighbours": "1 Si at 1.66 Å and 2 Zr at 2.13 to 2.22 Å", "spin_on_each_atom": {"HSE06": 0.053, "DD-PBE0": 0.053, "r²SCAN": 0.051, "PBEsol": 0.052}, "spin_in_its_sphere_in_HSE06": {"s": 0.007, "p": 0.036}, "isotropic_a_MHz": {"HSE06": -62.0, "DD-PBE0": -61.6, "r²SCAN": -63.0, "PBEsol": -59.4}, "core's_part_of_a_in_HSE06_MHz": 5.49, "axial_b_MHz": {"HSE06": -8.7, "DD-PBE0": -8.68, "r²SCAN": -8.5, "PBEsol": -8.02}, "principal_values_in_HSE06_MHz": [-79.3, -54.0, -52.5], "axis_of_b_in_HSE06": "-0.69 0.70 0.20", "quadrupole_coupling_eQVzz/h_MHz": {"HSE06": -3.21, "DD-PBE0": -3.19, "r²SCAN": -3.05, "PBEsol": -3.03}, "η_in_HSE06": 0.53}, {"nucleus": "¹⁷O", "count": 1, "place_Å": "-1.81 -0.29 -0.89", "from_the_nearest_atom_with_the_most_spin_Å": 1.67, "neighbours": "1 Si at 1.67 Å and 2 Zr at 2.13 to 2.20 Å", "spin_on_each_atom": {"HSE06": 0.061, "DD-PBE0": 0.061, "r²SCAN": 0.059, "PBEsol": 0.061}, "spin_in_its_sphere_in_HSE06": {"s": 0.006, "p": 0.045}, "isotropic_a_MHz": {"HSE06": -55.3, "DD-PBE0": -54.7, "r²SCAN": -56.7, "PBEsol": -51.7}, "core's_part_of_a_in_HSE06_MHz": 7.25, "axial_b_MHz": {"HSE06": -10.1, "DD-PBE0": -10.1, "r²SCAN": -9.94, "PBEsol": -9.53}, "principal_values_in_HSE06_MHz": [-75.4, -45.6, -44.7], "axis_of_b_in_HSE06": "0.94 0.16 0.31", "quadrupole_coupling_eQVzz/h_MHz": {"HSE06": -2.91, "DD-PBE0": -2.88, "r²SCAN": -2.72, "PBEsol": -2.65}, "η_in_HSE06": 0.56}, {"nucleus": "¹⁷O", "count": 1, "place_Å": "-0.86 1.40 -2.42", "from_the_nearest_atom_with_the_most_spin_Å": 1.68, "neighbours": "1 Si at 1.68 Å and 2 Zr at 2.15 Å", "spin_on_each_atom": {"HSE06": 0.046, "DD-PBE0": 0.046, "r²SCAN": 0.044, "PBEsol": 0.046}, "spin_in_its_sphere_in_HSE06": {"s": 0.003, "p": 0.034}, "isotropic_a_MHz": {"HSE06": -28.3, "DD-PBE0": -27.9, "r²SCAN": -29.6, "PBEsol": -25.2}, "core's_part_of_a_in_HSE06_MHz": 5.81, "axial_b_MHz": {"HSE06": -7.95, "DD-PBE0": -7.95, "r²SCAN": -7.79, "PBEsol": -7.48}, "principal_values_in_HSE06_MHz": [-44.2, -20.6, -20.0], "axis_of_b_in_HSE06": "0.62 -0.31 0.72", "quadrupole_coupling_eQVzz/h_MHz": {"HSE06": 2.38, "DD-PBE0": 2.34, "r²SCAN": 2.13, "PBEsol": 2.08}, "η_in_HSE06": 0.85}, {"nucleus": "¹⁷O", "count": 1, "place_Å": "1.65 1.92 -1.75", "from_the_nearest_atom_with_the_most_spin_Å": 2.67, "neighbours": "3 Zr at 2.08 to 2.18 Å", "spin_on_each_atom": {"HSE06": 0.04, "DD-PBE0": 0.04, "r²SCAN": 0.037, "PBEsol": 0.038}, "spin_in_its_sphere_in_HSE06": {"s": 0.003, "p": 0.016}, "isotropic_a_MHz": {"HSE06": -26.5, "DD-PBE0": -26.1, "r²SCAN": -28.6, "PBEsol": -23.2}, "core's_part_of_a_in_HSE06_MHz": 2.4, "axial_b_MHz": {"HSE06": -3.73, "DD-PBE0": -3.69, "r²SCAN": -3.54, "PBEsol": -3.12}, "principal_values_in_HSE06_MHz": [-34.0, -22.8, -22.7], "axis_of_b_in_HSE06": "0.62 0.51 -0.60", "quadrupole_coupling_eQVzz/h_MHz": {"HSE06": 0.88, "DD-PBE0": 0.85, "r²SCAN": 0.8, "PBEsol": 0.75}, "η_in_HSE06": 0.57}, {"nucleus": "¹⁷O", "count": 1, "place_Å": "1.20 -1.01 -1.90", "from_the_nearest_atom_with_the_most_spin_Å": 2.85, "neighbours": "3 Zr at 2.07 to 2.15 Å", "spin_on_each_atom": {"HSE06": 0.034, "DD-PBE0": 0.034, "r²SCAN": 0.033, "PBEsol": 0.034}, "spin_in_its_sphere_in_HSE06": {"s": 0.003, "p": 0.011}, "isotropic_a_MHz": {"HSE06": -26.2, "DD-PBE0": -26.0, "r²SCAN": -28.2, "PBEsol": -24.3}, "core's_part_of_a_in_HSE06_MHz": 1.51, "axial_b_MHz": {"HSE06": -2.64, "DD-PBE0": -2.64, "r²SCAN": -2.64, "PBEsol": -2.37}, "principal_values_in_HSE06_MHz": [-31.5, -23.6, -23.5], "axis_of_b_in_HSE06": "-0.50 0.72 0.48", "quadrupole_coupling_eQVzz/h_MHz": {"HSE06": -0.94, "DD-PBE0": -0.96, "r²SCAN": -1.04, "PBEsol": -1.08}, "η_in_HSE06": 0.42}, {"nucleus": "⁹¹Zr", "count": 1, "place_Å": "-2.98 3.33 -0.20", "from_the_nearest_atom_with_the_most_spin_Å": 3.43, "neighbours": "7 O at 2.05 to 2.28 Å", "spin_on_each_atom": {"HSE06": 0.011, "DD-PBE0": 0.011, "r²SCAN": 0.012, "PBEsol": 0.014}, "spin_in_its_sphere_in_HSE06": {"s": 0.002, "p": 0.001, "d": 0.009}, "isotropic_a_MHz": {"HSE06": -7.83, "DD-PBE0": -7.83, "r²SCAN": -6.94, "PBEsol": -7.03}, "axial_b_MHz": {"HSE06": -1.18, "DD-PBE0": -1.2, "r²SCAN": -1.09, "PBEsol": -1.27}, "principal_values_in_HSE06_MHz": [-10.2, -6.92, -6.38], "axis_of_b_in_HSE06": "0.83 -0.53 0.19", "quadrupole_coupling_eQVzz/h_MHz": {"HSE06": -18.5, "DD-PBE0": -18.4, "r²SCAN": -18.4, "PBEsol": -18.0}, "η_in_HSE06": 0.62}], "agreement_between_methods": {"about": "Each is against HSE06. The overlap is 1 − Σ|s − s′|/Σ(|s| + |s′|) over all atoms, and is 1 where their spins are the same. The counts and the mean are over the shells above that have a principal value of 5 MHz or more in HSE06, and the mean is of the changes' sizes, in the principal value whose axis lies nearest to that of HSE06's largest. DD-PBE0 has nearly HSE06's share of exact exchange in this host, so their agreement is little test.", "DD-PBE0": {"overlap_of_the_atoms'_spins": 0.99, "shells_with_the_same_sign_of_a": "8 of 8", "same_strongest_shell": true, "mean_change_in_the_largest_principal_value_percent": 1}, "r²SCAN": {"overlap_of_the_atoms'_spins": 0.99, "shells_with_the_same_sign_of_a": "8 of 8", "same_strongest_shell": true, "mean_change_in_the_largest_principal_value_percent": 4}, "PBEsol": {"overlap_of_the_atoms'_spins": 0.95, "shells_with_the_same_sign_of_a": "8 of 8", "same_strongest_shell": true, "mean_change_in_the_largest_principal_value_percent": 7}}, "host_crystal": {"space_group": "P2_1/c", "primitive_cell_Å": ["5.1534 0.0000 -0.0098", "0.0000 5.2249 0.0000", "-0.8617 0.0000 5.2606"], "supercell_matrix": [[-1, -2, -1], [1, -2, 1], [-2, 1, 1]], "nearest_image_Å": 12.5}, "run_times": ["a rough start in PBEsol or PBEsol+U, an HSE06 relaxation, and the couplings in HSE06 and then in the three other methods, in VASP (144 atoms): 10,863 s on 16 vCPUs (AMD EPYC)."]}